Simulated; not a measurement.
{"formula": "C7H9N2NaO6", "space_group": "P-1", "property": "Seebeck coefficient against doping and temperature", "of": {"carriers": "electrons"}, "method": {"name": "Boltzmann equation at a constant relaxation time, on r²SCAN's bands with spin–orbit coupling and without rVV10", "program": "The DFT code and BoltzTraP2 26.3.1", "known_error": "In our only tests with gaps over 1 eV in r²SCAN, on three oxides and TiCoSb, whose gaps reach 2.2 eV, it fell short of all 14 measured coefficients, typically by a third. Our checks add no k-points between the lines that a note describes, so a value can occasionally be off by several times what they show, above all where many bands cross near an edge, as in a supercell."}, "notes": ["Each mass is that of one parabolic band with as many electrons and the same conductivity or Seebeck coefficient. Those are of the electrons alone, and count the undoped crystal's own among them.", "While one sign of carrier conducts, the coefficient depends on how the relaxation time changes with energy, and not on its length. The second set of values has scattering in proportion to the density of states, which in doped crystals missed measurements by more, nearly always falling short, and sometimes had the wrong sign.", "Doping only moves the Fermi level in the static crystal's bands, which is crude at 10²¹ per cm³. Phonon drag and polarons are left out, and whether the crystal can be so doped or so heated isn't calculated.", "The remaining notes are on the crystal's structure and ground state.", "The gap in r²SCAN+rVV10 is typically 20 to 30% too narrow, by our tests."], "caution": "Some of these results are doubtful; see the notes after them.", "structure": {"cell": {"a": 6.45, "b": 6.84, "c": 11.637, "alpha": 74.85, "beta": 85.62, "gamma": 66.86}, "sites": [["Na", "2i", 0.2262, 0.0805, 0.4406], ["C", "2i", 0.2091, 0.2002, 0.9507], ["C", "2i", 0.2291, 0.0363, 0.053], ["C", "2i", 0.2475, 0.1495, 0.8397], ["C", "2i", 0.2831, 0.8182, 0.0526], ["C", "2i", 0.3053, 0.9286, 0.8367], ["C", "2i", 0.3182, 0.7702, 0.9429], ["C", "2i", 0.3674, 0.8538, 0.7242], ["O", "2i", 0.1376, 0.2894, 0.1668], ["O", "2i", 0.163, 0.7546, 0.5199], ["O", "2i", 0.2118, 0.95, 0.2582], ["O", "2i", 0.2106, 0.4521, 0.3957], ["O", "2i", 0.3972, 0.6568, 0.7291], ["O", "2i", 0.3944, 0.985, 0.6314], ["N", "2i", 0.1903, 0.0962, 0.1665], ["N", "2i", 0.222, 0.3156, 0.7387], ["H", "2i", 0.0799, 0.535, 0.3407], ["H", "2i", 0.1628, 0.3678, 0.9557], ["H", "2i", 0.1914, 0.6388, 0.4785], ["H", "2i", 0.2659, 0.6922, 0.5892], ["H", "2i", 0.2468, 0.4468, 0.7506], ["H", "2i", 0.2988, 0.6935, 0.1345], ["H", "2i", 0.3004, 0.2579, 0.668], ["H", "2i", 0.3448, 0.435, 0.347], ["H", "2i", 0.3602, 0.6041, 0.9363]], "relaxed_in": "r²SCAN+rVV10", "starting_structure": "a measured one from the Crystallography Open Database"}, "values": {"net_doping_per_cm3": [1e+18, 1e+19, 1e+20, 1e+21], "seebeck_coefficient_microvolt_per_K": {"300 K": [-757, -559, -359, -146], "600 K": [-795, -597, -398, -199], "900 K": [-55, -610, -426, -227]}, "seebeck_coefficient_with_scattering_by_density_of_states_microvolt_per_K": {"300 K": [-789, -590, -390, -178], "600 K": [-852, -654, -456, -260], "900 K": [441, -625, -472, -270]}, "seebeck_coefficient_by_axis_microvolt_per_K": {"best conducting": {"300 K": [-760, -561, -361, -148], "600 K": [-801, -603, -404, -206], "900 K": [-12, -614, -432, -233]}, "second": {"300 K": [-746, -548, -348, -134], "600 K": [-754, -556, -356, -146], "900 K": [-702, -572, -373, -169]}, "third": {"300 K": [-730, -532, -332, -117], "600 K": [-770, -572, -373, -174], "900 K": [-497, -605, -411, -215]}}, "conductivity_over_relaxation_time_1e18_per_ohm_m_s": {"300 K": [0.0006, 0.006, 0.06, 0.55], "600 K": [0.00046, 0.0046, 0.046, 0.43], "900 K": [0.00082, 0.0045, 0.044, 0.44]}, "conductivity_over_relaxation_time_by_axis_1e18_per_ohm_m_s": {"best conducting": {"300 K": [0.0015, 0.015, 0.15, 1.4], "600 K": [0.0012, 0.012, 0.12, 1.1], "900 K": [0.0023, 0.012, 0.12, 1.2]}, "second": {"300 K": [0.00028, 0.0028, 0.027, 0.24], "600 K": [0.00018, 0.0018, 0.017, 0.15], "900 K": [0.00015, 0.0013, 0.013, 0.12]}, "third": {"300 K": [9.9e-06, 9.9e-05, 0.00097, 0.008], "600 K": [6.2e-06, 6.2e-05, 0.00061, 0.0053], "900 K": [7e-06, 5.4e-05, 0.00053, 0.005]}}, "undoped_seebeck_coefficient_microvolt_per_K": {"900 K": 733}, "undoped_seebeck_coefficient_with_scattering_by_density_of_states_microvolt_per_K": {"900 K": 865}, "undoped_seebeck_coefficient_by_axis_microvolt_per_K": {"best conducting": {"900 K": 746}, "second": {"900 K": -228}, "third": {"900 K": 415}}, "undoped_conductivity_over_relaxation_time_1e18_per_ohm_m_s": {"900 K": 0.0015}, "undoped_conductivity_over_relaxation_time_by_axis_1e18_per_ohm_m_s": {"best conducting": {"900 K": 0.0045}, "second": {"900 K": 5.8e-05}, "third": {"900 K": 6.3e-06}}, "undoped_carriers_of_each_sign_per_cm3": {"900 K": 2.6e+17}, "fermi_level_above_the_conduction_band_bottom_eV": {"300 K": [-0.2, -0.14, -0.08, -0.01], "600 K": [-0.42, -0.3, -0.18, -0.04], "900 K": [-0.63, -0.46, -0.28, -0.08]}, "conductivity_mass_in_electron_masses": {"300 K": [47, 47, 47, 51], "600 K": [61, 61, 61, 65], "900 K": [63, 63, 63, 65]}, "seebeck_mass_in_electron_masses": {"300 K": [7.7, 7.7, 7.5, 5.8], "600 K": [5.2, 5.2, 5.1, 4.8], "900 K": [4.3, 4.3, 4.3, 4.0]}, "highest_power_factor_over_relaxation_time_1e10_W_per_m_K2_s": {"300 K": 1.3, "600 K": 1.7, "900 K": 2.3}, "doping_at_that_power_factor_per_cm3": {"300 K": 6e+20, "600 K": 1e+21, "900 K": 1e+21}, "seebeck_coefficient_at_that_power_factor_microvolt_per_K": {"300 K": -199, "600 K": -199, "900 K": -227}, "gap_of_these_bands_eV": 1.4}, "ground_state": {"method": "r²SCAN+rVV10", "program": "dft", "energy_above_hull_meV_per_atom": 259, "magnetic_order": "none"}, "notes_on_the_results": {"notes": ["The undoped crystal's own electrons and holes change the coefficient by 10 μV/K or more up to 10¹⁹ per cm³ at 900 K, and the second set's often at heavier doping and lower temperature too. Those values hang on the gap, and on giving electrons and holes the same relaxation time. r²SCAN usually makes a gap too narrow. HSE06 gives these bands a gap of 2.17 eV.", "The electrons are so heavy that they may hop rather than move in bands, which the calculation assumes.", "The bands have a gap of 1.40 eV, against a gap of 1.40 eV without spin–orbit coupling.", "Within 0.3 eV of their bottom, the conduction bands have minima at the zone-boundary point k = (0, 0.5, 0.5) (one valley) and at the zone-boundary point k = (0.5, 0.5, 0) (one valley, 0.14 eV higher). Here k is in the reciprocal axes of the conventional cell. Valleys with a barrier of under 15 meV between them count as one. Where two bands cross, the interpolation can make the crossing look like a valley.", "The sums count the calculated bands' states within 1.2 eV of the band edges, with BoltzTraP2's limit on the Fermi function's argument (fd._FD_XMAX) set to 60. For the second set, our script finds the mean squared velocity at each energy in bins of 0.005 meV, on up to eight randomly shifted k-meshes.", "BoltzTraP2 interpolated the bands from 333 k-points that symmetry leaves distinct, and misses further points near the edges by about 1 meV. The crystal's lattice planes lie up to 11.2 Å apart, so each k-point near a band edge was put on a line of 12 across the zone, at right angles to those planes. As a check, the sums were repeated with lines of half as many, and with a Fourier series that is smoother from one line to the next, each time with other random shifts. That changes the given tables of Seebeck coefficients and conductivities by 4% or less, with a coefficient's size taken as at least 86 μV/K and at most 500.", "The undoped values hang on the gap, and the coefficient above all on the assumption that electrons and holes have the same relaxation time. At 300 and 600 K so few carriers cross the gap that they aren't given.", "The values without an axis are for grains of all orientations side by side. In so low a symmetry the axes are the conductivity's principal ones, which are found anew at each doping and temperature. It can conduct under 5% as well along the second and along the third as it does at best, so the coefficient there is of little use, and a few carriers of the other sign can set it.", "The highest power factor is sought among the dopings of 10¹⁷ to 10²¹ per cm³ that give the coefficient the carriers' own sign, and leave the Fermi level within 0.5 eV of the gap. At 600 and 900 K it is still rising at one of those limits.", "The remaining notes are on the crystal's structure and ground state.", "Its volume ends 5% smaller than in the measured structure from which it began. The calculation leaves out thermal and zero-point expansion."]}, "run_times": {"this_property": ["r²SCAN single point, 2 runs (50 atoms): 9 s (24 k-points) and 18 s (90 k-points) on 16 vCPUs (AMD EPYC).", "r²SCAN single point with band energies, 2 runs (50 atoms, 24 k-points): 14 s (bands at 45 k-points) and 33 s (bands at 114 k-points) on 16 vCPUs (AMD EPYC).", "r²SCAN+SOC single point with band energies, 2 runs (50 atoms, 24 k-points): 68 s (bands at 46 k-points) and 80 s (bands at 98 k-points) on 16 vCPUs (Intel Xeon).", "r²SCAN+SOC single point with band energies, 2 runs (50 atoms, 24 k-points): 90 s (bands at 113 k-points) and 2.1 min (bands at 114 k-points) on 16 vCPUs (Intel Xeon).", "BoltzTraP2, band interpolation and Boltzmann transport, 3 runs (50 atoms, 6 bands): from 5 s (168 irreducible k-points) to 7 s (333 irreducible k-points) on 4 vCPUs (AMD EPYC), summing to 18 s.", "BoltzTraP2, band interpolation and search for valleys (50 atoms, 6 bands, 112 irreducible k-points): 2 s on 4 vCPUs (Intel Xeon).", "Together these used 2.0 vCPU-hours."]}}